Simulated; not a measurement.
{"formula": "LaBiO2S", "space_group": "P3m1", "property": "electronic permittivity and Born charges", "method": {"name": "HSE06 perturbation theory, with the ions held, on the structure from r²SCAN", "program": "dft", "known_error": "In our tests of HSE06 on 19 crystals without moments, the electronic permittivity was typically 2% from the measured one, and at worst 35% too low."}, "notes": ["The indices and the reflectance, at normal incidence, hold well below the gap and above the vibrations, and the polarisability is by Clausius and Mossotti's relation. A single permittivity is a mean over directions, and the single index and the reflectance follow from the mean electronic permittivity. The principal indices are listed lowest first, and the birefringence is their spread.", "Tensors have x along a and y in the plane of a and b, and a Born tensor is that of the atom at its site's listed position, with a row for each direction of the field. An element's sites are numbered in the structure's order.", "The structure's stability wasn't tested in HSE06.", "The values leave out spin–orbit coupling.", "The remaining notes are on the crystal's structure and ground state.", "Without spin–orbit coupling, the gap in r²SCAN of a compound of Pb, Bi or Po can be far wider than the real one, as it is in PbTe and Bi₂Te₃.", "With spin–orbit coupling a gap in r²SCAN is usually too narrow, so it needn't be nearer the real one than the gap without."], "values": {"electronic_permittivity": 6.24, "refractive_index": 2.5, "principal_refractive_indices": [2.498, 2.498, 2.5], "birefringence": 0.003, "reflectance_below_the_gap": 0.183, "electronic_polarisability_Å3_per_formula_unit": 14.6, "electronic_permittivity_tensor": [[6.24, 0, 0], [0, 6.24, 0], [0, 0, 6.25]], "born_charges_e": [{"site": "La", "mean": 4.26, "tensor": [[3.92, 0, 0], [0, 3.92, 0], [0, 0, 4.94]]}, {"site": "Bi", "mean": 4.97, "tensor": [[5.06, 0, 0], [0, 5.06, 0], [0, 0, 4.78]]}, {"site": "O1", "mean": -3.29, "tensor": [[-3.49, 0, 0], [0, -3.49, 0], [0, 0, -2.9]]}, {"site": "O2", "mean": -3.09, "tensor": [[-2.75, 0, 0], [0, -2.75, 0], [0, 0, -3.79]]}, {"site": "S", "mean": -2.84, "tensor": [[-2.73, 0, 0], [0, -2.73, 0], [0, 0, -3.04]]}]}, "structure": {"cell": {"a": 4.018, "c": 6.871}, "sites": [["La", "1a", 0, 0, 0], ["Bi", "1b", "1/3", "2/3", 0.4392], ["O", "1a", 0, 0, 0.3504], ["O", "1b", "1/3", "2/3", 0.1002], ["S", "1c", "2/3", "1/3", 0.7193]], "relaxed_in": "r²SCAN", "starting_structure": "a calculated one from the Open Quantum Materials Database"}, "ground_state": {"method": "r²SCAN", "program": "dft", "energy_above_hull_meV_per_atom": 55, "magnetic_order": "none"}, "run_times": {"this_property": ["HSE06 single point (5 atoms, 36 k-points): 7 s on 16 vCPUs (Intel Xeon).", "HSE06 DFPT permittivity and Born charges with their ground state (5 atoms, 36 k-points, further k-points of its own for the field's response): 22 s on 16 vCPUs (Intel Xeon).", "Together these used 7.7 vCPU-minutes."]}}